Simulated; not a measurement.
{"formula": "Pd2Au4Bi3", "space_group": "C2/m", "property": "optical response and colour of a metal", "method": {"name": "r²SCAN", "program": "dft", "known_error": "In our tests on 21 metals, its reflectance near 633 nm missed the measured one by 4 percentage points in the median, but by 19 to 28 in copper, TiN and AuAl₂, and in an earlier test by 38 in VN."}, "notes": ["The spectrum is that of independent particles, without local fields or spin–orbit coupling. The free electrons' damping isn't calculated, but taken as 0.1 eV. The transitions between bands are smeared by 0.1 eV, and their lifetimes, which would smooth peaks and dips, are left out.", "A reflectance is a flat surface's at normal incidence, and the colour is that of its mirror reflection in daylight. They and ε are means over polarisations. The film is free-standing and has that mean ε, and the sunlight is AM1.5G. The sphere is far smaller than the wavelength, and a value for a range is a mean over photon energy. The dip is the lowest clear local minimum from 390 to 750 nm, and its place is only rough.", "r²SCAN puts the filled d bands of Au too high, so any transitions from them begin too low, in a true metal by some tenths of an eV.", "The lowest plasmon is taken as the first energy at which ε₁ rises through zero with an ε₂ under 2, or under 5 if that zero is sharp. The strongest peak of energy loss can lie far higher. Over 8 eV ε₁ often grazes zero, so the plasmon can be many eV wide, and another zero could have counted. Its energy hasn't been tested against measurement."], "values": {"unscreened_plasma_energy_of_free_electrons_eV": 5.51, "least_unscreened_plasma_energy_over_polarisations_eV": 5.23, "polarisation_of_plasmon_and_onset": "none, as they are those of the mean ε", "lowest_plasmon_eV": 10.04, "interband_onset_eV": null, "reflectance_percent": {"450 nm": 61, "550 nm": 60, "633 nm": 57, "650 nm": 57}, "permittivity_at_633_nm": {"ε1": -1.9, "ε2": 22}, "dip_in_reflectance": {"wavelength_nm": 650, "reflectance_percent": 57}, "interband_ε2": {"0.5 eV": 84, "0.75 eV": 50, "1 eV": 38, "1.25 eV": 26, "1.5 eV": 19, "2 eV": 22, "3 eV": 15, "5 eV": 6.3}, "plasmonic_quality_−ε1/ε2_at_633_nm": 0.09, "colour_CIELAB": {"L*": 81, "a*": -1, "b*": -2, "C*": 2}, "sunlight_absorbed_by_an_opaque_piece_percent": 33, "daylight_through_a_10_nm_film_percent": 19, "width_of_hyperbolic_range_eV": 0.0, "absorption_of_a_small_sphere_in_water_um2_per_um3": {"400 to 700 nm": 13, "700 to 1350 nm": 4.9}, "mean_interband_ε2_from_800_to_2500_nm": 39}, "structure": {"cell": {"a": 9.479, "b": 3.745, "c": 11.376, "beta": 113.11}, "sites": [["Pd", "4i", 0.3344, 0, 0.7773], ["Au", "4i", 0.3288, 0, 0.1107], ["Au", "4i", 0.3313, 0, 0.4436], ["Bi", "2a", 0, 0, 0], ["Bi", "4i", 0.0034, 0, 0.6768]], "relaxed_in": "r²SCAN", "starting_structure": "a calculated one from the Alexandria database"}, "ground_state": {"method": "r²SCAN", "program": "dft", "energy_above_hull_meV_per_atom": 134, "magnetic_order": "none"}, "notes_on_the_results": {"notes": ["The free electrons' plasma energy is 5.51 eV (5.8 along b, 5.5 at 6° from c and 5.2 nearly perpendicular to the bc plane). With the transitions between bands, the lowest plasmon lies at 10.04 eV, where the mean ε₁ rises through zero and ε₂, with the free electrons' part, is 2.0.", "Up to 8 eV, the mean ε₂ of the transitions between bands has a local peak of 23 at 2.2 eV. It is already over 1 at 0.3 eV, the lowest energy that is looked at, so no onset is given. A clear window, in which it stays under 1 just above the plasmon, is looked for only where the plasmon lies under 5 eV.", "At 633 nm, by axis, ε is −6.5 + 21i along b, −5.3 + 22i at 3° from c and 6.2 + 22i nearly perpendicular to the bc plane. Depending on the polarisation, the reflectance runs from 51 to 61%, a contrast of 10 points.", "The absorption of a small sphere of it in water has no strong, clear peak between 0.5 and 5 eV, but rises to 86 μm² per μm³ by 5 eV. The sphere's plasmon needs ε₁ near −3.5 and a small ε₂.", "From 1.64 eV to 2.38 eV, ε₁ is negative for one polarisation and positive for another. But to count as hyperbolic it has to be larger in size than ε₂ in both, and no such range is 0.05 eV wide. Within that stretch it comes nearest at 1.96 eV, where ε is −6.5 + 21i along b and 6.2 + 22i nearly perpendicular to the bc plane."]}, "run_times": {"this_property": ["r²SCAN single point with independent-particle optics (9 atoms, 400 k-points, 100-point k-mesh for the optics, 145 bands, k·p interpolation between the k-points): 49 s on 16 vCPUs (Intel Xeon)."]}}